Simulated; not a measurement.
{"formula": "Rb2PaS3", "space_group": "C2/m", "property": "orbital make-up of the electronic states", "method": {"name": "r²SCAN+rVV10, with Löwdin's projections of the states", "program": "our DFT code", "known_error": "In our tests on 61 crystals, our DFT code and VASP agreed within 0.05 eV on a centre and 1 point on a share nine times in ten, but another choice of orbitals often changes a share by 10 to 60% of itself, and typically moves a centre by 0.1 eV, or by 0.3 for an early metal's d and 0.7 for a metal's p."}, "notes": ["Our DFT code projects the states on free atoms' orbitals, made orthogonal by Löwdin's method, and our own script averages over energy, so counts and shares are approximate.", "A shell's centre is the mean energy of the middle 80% of its filled states, over all its element's atoms, and its marks are the means around their 10% and 90% points. Its count includes its share of the bonds, so a formally empty shell has one too.", "Energies are from the valence-band top, and states are counted down to −12 eV, or −17 for Rb 4p, Pa 6d and S 3p. A shell may have gaps between its marks, so its centre is a mean and needn't be a level. Weight in a distant band can pull a mark far out, and the centre too.", "In reality the 5f states of Pa are much changed by spin–orbit coupling and by correlation, which are left out, so their figures are only a rough guide.", "The shares of the highest filled and the lowest empty state are means over any states that are degenerate with them. Those within 0.3 eV can differ, since a flatter band nearby can outweigh that state.", "The rest of the states lies in shells that aren't named, such as most elements' outer s, or in no orbital, as between the atoms. Most metals' empty p shells aren't projected on, so their neighbours' counts and shares take in part of that weight.", "The d shell of Pa is wide enough to take in part of the neighbours' states, so its weight in the filled states can be too high.", "These states are calculated without spin–orbit coupling, which would split Rb 4p.", "The remaining notes are on the crystal's structure and ground state.", "Few compounds of Pa have been made, so a missing competing phase is likelier than usual.", "A partly filled 5f shell has several states in r²SCAN, and a calculation can end in one that is up to 0.1 eV per atom above the lowest, with another gap and another ranking of the magnetic orders.", "r²SCAN puts the filled 5f levels of protactinium too high and the empty ones too low, so the real gap may be much wider than r²SCAN's.", "With spin–orbit coupling a gap in r²SCAN+rVV10 is usually too narrow, so it needn't be nearer the real one than the gap without.", "r²SCAN+rVV10 can choose the wrong magnetic order, or give one to a crystal that really has none."], "caution": "The crystal's structure or ground state is in some doubt; see the notes after the results.", "values": {"filled_shells": {"Rb 4p": {"electrons_per_atom": 6.0, "centre_eV": -11.91, "lower_mark_eV": -12.6, "upper_mark_eV": -11.2}, "Pa 6d": {"electrons_per_atom": 2.3, "centre_eV": null, "lower_mark_eV": null, "upper_mark_eV": -3.0}, "Pa 5f": {"electrons_per_atom": 1.8, "centre_eV": -1.17, "lower_mark_eV": -3.2, "upper_mark_eV": 0.0}, "S 3p": {"electrons_per_atom": 4.8, "centre_eV": -3.18, "lower_mark_eV": -4.3, "upper_mark_eV": -2.4}}, "shares_within_0.3_eV_of_the_valence_band_top_percent": {"Pa 5f": 98, "S 3p": 1, "the rest": 1}, "shares_within_0.3_eV_of_the_conduction_band_bottom_percent": {"Pa 5f": 81, "Pa 6d": 9, "S 3p": 4, "the rest": 6}, "shares_of_the_highest_filled_state_percent": {"Pa 5f": 98, "S 3p": 1, "the rest": 1}, "shares_of_the_lowest_empty_state_percent": {"Pa 5f": 57, "Pa 6d": 29, "S 3p": 4, "the rest": 10}}, "structure": {"cell": {"a": 7.428, "b": 12.815, "c": 7.993, "beta": 108.19}, "sites": [["Rb", "2a", 0, 0, 0], ["Rb", "2d", 0, 0.5, 0.5], ["Rb", "4g", 0, 0.3484, 0], ["Pa", "4h", 0, 0.1679, 0.5], ["S", "4i", 0.1882, 0, 0.6976], ["S", "8j", 0.2403, 0.1904, 0.2967]], "relaxed_in": "r²SCAN+rVV10", "starting_structure": "a calculated one from the Alexandria database"}, "ground_state": {"method": "r²SCAN+rVV10", "program": "our DFT code", "energy_above_hull_meV_per_atom": 0, "magnetic_order": "antiferromagnetic"}, "notes_on_the_results": {"notes": ["Part of Pa 6d lies far down, among the s bands, which pull its lower mark down to −13.2 eV, and can pull its centre too, which comes out at −5.23 eV, so neither is given as a value.", "The highest energy at which Rb 4p holds most of the states is −11.09 eV, and the next band begins 6.45 eV above that.", "The remaining notes are on the crystal's structure and ground state.", "The ground state's moments on protactinium are the spins alone, without the orbital moments that spin–orbit coupling brings. The real moments on protactinium, and their order, may be quite different, or they may vanish."]}, "run_times": {"this_property": ["Our DFT code, r²SCAN+rVV10 single point with density of states (12 atoms, 100 k-points, 648-point k-mesh for the density of states, spin-polarised): 3.0 min on 16 vCPUs (Intel Xeon)."]}}